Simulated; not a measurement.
{"material": "amorphous In₃₆Al₂₇Si₂₃Sn₁₄ oxide", "family": "amorphous oxide semiconductors", "design": {"base": "In", "second": "Al", "second_percent": 27, "third": "Sn", "third_percent": 14, "fourth": "Si", "fourth_percent": 23}, "nominal_atomic_percent": {"Al": 10.06, "In": 13.41, "O": 62.76, "Si": 8.57, "Sn": 5.21}, "method": "One cell of this glass, which learned potentials quenched from the melt and DFT then relaxed. One cell's values scatter about the glass's. Springs kept the hot anions from pairing. So fast a quench leaves more disorder than a real glass has, and the composition may really crystallise or unmix. VASP then calculated the cells in r²SCAN+rVV10 at one k-point, without spin. A cell counts as relaxed if no force is over 0.15 eV/Å. A learned potential proposes how the ions follow a strain or a field, and directions in which it slides are pinned. That can leave one cell's modulus a fifth too high. The moduli are Voigt's averages, an upper bound. Neighbours are counted within 1.32 times the cation's usual distance to its three nearest anions, and their means are over the cations. The mean bond length averages each kind of bond's median. The formation energy is from the elements' crystals and molecules, whose runs had their own cutoff and k-meshes, with no correction. The electrons' responses are plain r²SCAN's. The spectrum is of independent electrons on a finer mesh, with the empty bands raised by HSE06's shift. Tauc's line is fitted where α is 30,000 to 200,000 per cm, and no gap is given where it ends well below the cells' lowest transitions. The index is at 633 nm, from ε∞ in a finite field, with that spectrum's dispersion.", "check_against_measurements": {"summary": "Against measurements on dense films and bulk glasses of oxides and oxynitrides, this method's mean error, and its root-mean-square error in a change, were: density 1% low and 5% (45 cases); Young's modulus 18% low and 21% (29 cases); index 1% high and 3% (34 cases); dielectric constant κ 3% low and 37% (76 cases); Tauc gap 13% low and 23% (31 cases, and 1 with no value). Over amorphous materials of all sorts, they were 1% high and 2% for 50 bond lengths, and 1% high and 13% for 53 coordination numbers. No formation energy or thermal conductivity was compared.", "properties": {"density": {"bar": "met", "least_change_taken_as_resolved": "12%"}, "Young's modulus": {"bar": "missed, with an error in a change of 21% (23% among films), against a bar of 11% and 64% for predicting no change", "least_change_taken_as_resolved": "26%"}, "refractive index": {"bar": "missed, with an error in a change of 4.1% among films, against a bar of 3.5% and 19% for predicting no change", "least_change_taken_as_resolved": "7%"}, "dielectric constant κ": {"bar": "missed, with an error in a change of 37% (45% among films), against a bar of 15% and 90% for predicting no change", "least_change_taken_as_resolved": "57%"}, "mean bond length": {"bar": "missed, with an error in a change of 2.7% among films, against a bar of 2% and 22% for predicting no change", "least_change_taken_as_resolved": "4%"}, "mean coordination number": {"bar": "missed, with an error in a change of 13% (15% among films), against a bar of 10% and 69% for predicting no change", "least_change_taken_as_resolved": "17%"}}}, "atoms_in_the_cell": {"Al": 10, "In": 14, "O": 62, "Si": 8, "Sn": 5}, "density_g_per_cm3": 4.602, "youngs_modulus_gpa": 97.276, "mean_coordination": 4.838, "mean_bond_length_angstrom": 1.948, "formation_energy_ev_per_atom": -2.392, "static_dielectric_constant": 8.591, "refractive_index": 1.782, "tauc_gap_ev": 3.419, "bulk_modulus_gpa": 87.811, "shear_modulus_gpa": 36.977, "electronic_dielectric_constant": 3.087, "hse06_gap_between_levels_at_gamma_ev": 3.266, "failures": [], "structure_from_the_learned_potential": {"cubic_cell_side_angstrom": 11.022, "positions_angstrom": {"Al": [[9.196, 1.827, 2.952], [5.693, 5.232, 7.631], [6.686, 8.07, 1.762], [0.413, 0.83, 7.444], [9.239, 1.502, 10.784], [0.335, 4.35, 3.887], [4.58, 10.84, 8.522], [1.54, 0.939, 9.775], [0.214, 3.674, 9.63], [9.389, 10.177, 1.7]], "In": [[9.312, 3.404, 5.952], [3.812, 0.808, 3.401], [3.635, 2.605, 7.716], [4.968, 7.676, 9.972], [10.295, 9.767, 4.507], [1.875, 5.726, 0.931], [8.22, 1.07, 7.944], [5.093, 5.204, 1.271], [6.068, 2.66, 9.87], [6.172, 1.351, 5.416], [7.997, 5.538, 10.712], [6.736, 0.285, 2.378], [5.94, 6.838, 4.338], [3.494, 8.443, 1.846]], "O": [[3.752, 6.634, 0.403], [3.384, 3.947, 1.353], [2.162, 4.881, 4.008], [5.026, 1.285, 1.609], [1.774, 1.745, 8.127], [8.852, 5.376, 6.531], [7.555, 7.012, 2.969], [7.323, 10.474, 6.94], [1.324, 6.393, 6.388], [10.135, 8.727, 2.632], [6.48, 6.974, 0.331], [3.062, 10.895, 9.563], [0.466, 4.425, 2.016], [10.023, 4.442, 10.699], [10.932, 1.968, 10.033], [3.94, 2.938, 9.919], [9.956, 3.159, 3.902], [7.517, 2.431, 6.509], [4.965, 9.119, 8.394], [0.805, 6.818, 10.572], [0.476, 10.604, 6.203], [4.728, 0.915, 7.167], [5.537, 0.596, 9.849], [8.411, 0.649, 1.11], [4.42, 2.522, 4.676], [5.54, 10.903, 4.101], [1.277, 8.88, 4.632], [3.697, 7.099, 5.11], [9.009, 11.015, 9.558], [9.945, 0.218, 3.126], [2.856, 4.233, 6.623], [8.188, 7.88, 7.453], [7.15, 5.729, 8.549], [0.583, 4.46, 8.156], [9.516, 6.253, 9.057], [8.565, 8.968, 5.123], [5.079, 5.224, 3.3], [7.675, 9.474, 1.81], [6.128, 8.269, 5.91], [4.842, 9.237, 0.339], [10.589, 10.29, 0.37], [5.453, 3.591, 8.051], [5.268, 8.091, 2.79], [9.721, 2.539, 1.35], [10.798, 6.135, 3.911], [2.925, 9.491, 6.679], [1.664, 4.044, 10.561], [2.414, 0.332, 4.764], [7.593, 1.698, 3.656], [10.233, 8.591, 9.355], [9.325, 7.155, 0.424], [2.011, 7.186, 2.485], [8.11, 2.378, 9.663], [5.56, 5.311, 5.869], [0.487, 10.761, 8.914], [2.321, 1.574, 0.299], [0.378, 4.008, 5.664], [4.565, 6.545, 8.17], [3.036, 10.461, 1.913], [6.491, 4.206, 0.176], [8.916, 5.036, 1.877], [10.033, 1.757, 7.122]], "Si": [[1.265, 4.817, 6.765], [10.316, 10.107, 9.823], [1.924, 10.089, 5.57], [10.083, 4.091, 1.269], [7.589, 8.976, 6.39], [8.496, 6.315, 7.76], [2.869, 3.103, 0.08], [10.359, 7.2, 10.148]], "Sn": [[1.707, 6.894, 4.469], [4.079, 0.119, 0.282], [4.275, 8.047, 6.809], [9.481, 6.884, 2.563], [3.988, 4.443, 4.805]]}}, "structure_relaxed_by_dft": {"cubic_cell_side_angstrom": 10.999, "positions_angstrom": {"Al": [[9.184, 1.832, 2.957], [5.676, 5.209, 7.627], [6.673, 8.05, 1.753], [0.411, 0.843, 7.421], [9.226, 1.507, 10.759], [0.346, 4.342, 3.884], [4.595, 10.807, 8.487], [1.546, 0.944, 9.753], [0.214, 3.667, 9.614], [9.372, 10.153, 1.691]], "In": [[9.288, 3.406, 5.939], [3.786, 0.846, 3.377], [3.639, 2.6, 7.709], [4.969, 7.644, 9.949], [10.274, 9.747, 4.493], [1.876, 5.712, 0.927], [8.175, 1.086, 7.933], [5.087, 5.184, 1.285], [6.059, 2.637, 9.886], [6.156, 1.346, 5.398], [7.98, 5.512, 10.682], [6.724, 0.292, 2.357], [5.939, 6.819, 4.332], [3.481, 8.432, 1.845]], "O": [[3.752, 6.601, 0.391], [3.373, 3.929, 1.382], [2.159, 4.865, 4.0], [5.028, 1.315, 1.573], [1.769, 1.76, 8.111], [8.818, 5.375, 6.513], [7.542, 6.992, 2.96], [7.277, 10.473, 6.916], [1.325, 6.398, 6.385], [10.115, 8.71, 2.63], [6.484, 6.956, 0.322], [3.075, 10.894, 9.531], [0.468, 4.417, 2.012], [10.0, 4.426, 10.682], [10.915, 1.961, 10.022], [3.938, 2.892, 9.93], [9.949, 3.157, 3.89], [7.492, 2.441, 6.488], [4.952, 9.081, 8.375], [0.823, 6.79, 10.525], [0.47, 10.586, 6.188], [4.72, 0.913, 7.138], [5.564, 0.571, 9.812], [8.39, 0.637, 1.081], [4.404, 2.524, 4.668], [5.508, 10.894, 4.065], [1.278, 8.864, 4.612], [3.686, 7.067, 5.091], [8.995, 10.997, 9.528], [9.913, 0.22, 3.116], [2.851, 4.234, 6.627], [8.144, 7.886, 7.449], [7.121, 5.734, 8.543], [0.568, 4.469, 8.152], [9.49, 6.242, 9.032], [8.531, 8.959, 5.103], [5.091, 5.191, 3.304], [7.662, 9.452, 1.802], [6.092, 8.259, 5.896], [4.832, 9.212, 0.335], [10.579, 10.244, 0.366], [5.452, 3.575, 8.07], [5.249, 8.047, 2.772], [9.702, 2.52, 1.35], [10.774, 6.121, 3.906], [2.925, 9.467, 6.657], [1.669, 4.023, 10.54], [2.4, 0.349, 4.748], [7.572, 1.715, 3.637], [10.225, 8.57, 9.318], [9.33, 7.126, 0.426], [2.003, 7.167, 2.474], [8.106, 2.4, 9.649], [5.553, 5.298, 5.871], [0.497, 10.744, 8.888], [2.298, 1.555, 0.316], [0.373, 4.009, 5.664], [4.531, 6.507, 8.159], [3.031, 10.452, 1.91], [6.485, 4.181, 0.2], [8.886, 5.015, 1.879], [10.0, 1.762, 7.112]], "Si": [[1.263, 4.82, 6.766], [10.301, 10.084, 9.794], [1.92, 10.073, 5.553], [10.057, 4.074, 1.277], [7.549, 8.971, 6.37], [8.464, 6.32, 7.743], [2.86, 3.08, 0.109], [10.348, 7.178, 10.116]], "Sn": [[1.697, 6.881, 4.457], [4.088, 0.114, 0.274], [4.251, 8.004, 6.798], [9.464, 6.866, 2.551], [3.98, 4.446, 4.805]]}}, "run_times": ["melt and quench on the learned potential PET-MAD-S 1.6 (with VASP's single points, to correct its pressure), 6 runs (99 to 102 atoms): 2,763 to 4,845 s each on 16 vCPUs (AMD EPYC, Intel Xeon).", "r²SCAN+rVV10 relaxation in VASP, 6 runs (99 to 102 atoms): 516 to 4,507 s each on 16 vCPUs (AMD EPYC, Intel Xeon).", "r²SCAN response to a field in VASP, 4 runs (99 to 102 atoms): 898 to 2,248 s each on 16 vCPUs (AMD EPYC, Intel Xeon).", "r²SCAN+rVV10 force constants in VASP, 4 runs (99 to 102 atoms): 571 to 1,429 s each on 16 vCPUs (AMD EPYC, Intel Xeon).", "r²SCAN+rVV10 elastic constants in VASP, with no result: 983 s on 16 vCPUs (Intel Xeon).", "HSE06 levels in VASP, 4 runs (99 to 102 atoms): 131 to 280 s each on 16 vCPUs (AMD EPYC, Intel Xeon).", "r²SCAN optical spectrum in VASP, 4 runs (99 to 102 atoms): 1,244 to 1,596 s each on 16 vCPUs (AMD EPYC).", "r²SCAN+rVV10 elastic constants in VASP, 5 runs (99 to 102 atoms): 1,428 to 1,815 s each on 16 vCPUs (AMD EPYC)."]}